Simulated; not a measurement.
{"property": "capture of carriers at a defect's level", "host": "wurtzite AlN", "formula": "AlN", "space_group": "P6_3mc", "defect": "K on a site of Al", "symbol": "K_Al", "level": "(-1/-2)", "series": ["Capture at the levels of K_Al in wurtzite AlN", "Capture at the (-1/-2) level of K_Al in wurtzite AlN, alone and with a neighbouring defect", "Capture at the (-1/-2) level of defects on a site of Al in wurtzite AlN", "Capture at the (-1/-2) level of K on a cation's site, in several hosts"], "method": "Every value is calculated by DFT, and not measured, in our plane-wave PAW DFT code. Each is under its method's name: the screened hybrid HSE06; DD-r²SCAN, which is r²SCAN with a share of 1/ε∞ = 0.236 of unscreened exact exchange; the middle-range hybrid HISS; or plain r²SCAN, whose gap is too narrow. The cell has 160 sites, on r²SCAN's lattice, with one mean-value k-point and smooth cutoffs centred on 480 eV (HSE06 and HISS) and 510 eV (DD-r²SCAN and r²SCAN). Each charge's start came from a search of many sites, shapes and spins in r²SCAN and HSE06. HSE06 relaxed those starts. To find two states that a downhill path joins, one charge's structure is then given the other charge and relaxed. Each method relaxed both states at those spins, and followed each along the line through the minima, with closed shells kept unpolarised. Lower electronic states were searched for at both minima's structures, and not at the other points. The points take a looser SCF tolerance than the default, which moved a test's energy by under 0.2 meV. Where the carrier leaves its orbital on the defect, the difference of the two curves is extended as a straight line. Levels have Kumagai and Oba's correction (Phys. Rev. B 89, 195205), and count from that method's own band edges. The ions beyond the cell are added, as a second vibration that a point charge displaces, to the relaxation energies, Huang–Rhys factors, light, barriers and cross-sections. Cross-sections follow Alkauskas, Yan and Van de Walle (Phys. Rev. B 90, 075202), on each method's anharmonic curves. All take HSE06's electron–phonon coupling with the bands within 26 meV of the edge, uncorrected for the cell's charge, and a point charge's Sommerfeld factor at HSE06's harmonic mean mass. That analysis is by our own code. There is no spin–orbit coupling, dispersion term, vibrational entropy or narrowing of the gap by vibrations.", "lab_check": {"result": "This kind missed most of the marks that were set before it was compared with measurements. Only its levels passed. The figures are HSE06's, mostly for Si, Ge and GaN, and no gate oxide or silicon nitride was checked.", "levels": "Passed in HSE06 and DD-r²SCAN, and missed in the other two. 55 of 57 were found, and missed by 0.13 eV on average (10% of the gap), and by up to 0.67. DD-r²SCAN's missed by 0.13, HISS's by 0.18 and r²SCAN's by 0.28. Differences within a host missed by 0.14 eV, which is 90% of their mean size, though those over 0.2 eV had the right sign in 93% of pairs. The only three in oxides (Ga₂O₃ and ZnO) were all about 0.4 eV too shallow (34 to 71% of their depth). HSE06's gaps of GaN and AlN are 8% too narrow, and the other hybrids' 5 to 16% too wide. Oxides' gaps may be further off.", "relaxation_energies": "Missed. 20 were too large by 0.17 eV on average (53% of the measured mean), as an offset and not a factor, and the other hybrids' were larger still. In GaN about 0.07 eV of that comes from how the measured ones are defined. Changes within a host were good to 28%, and those over 0.1 eV had the right sign in 96% of pairs. Ten phonon energies were 37% too low, largely as they leave out the ions beyond the cell.", "light": "Missed. All 16 energies were too low, by 0.45 eV on average (17%; DD-r²SCAN's missed by 12% and HISS's by 11%) and by up to 1.3 in ZnO, though changes over 0.2 eV within a host all had the right sign. Ten widths in GaN were within 11% on average, but their order was unreliable.", "cross_sections": "Missed badly. 30 of 44 got a value. The 16 that release under three times their relaxation energy were off by a median factor of 10, and by up to 10⁵. The other 14 were off by a median factor of about 6,000, and by up to 10¹⁰ or more, nearly all too low, as were all 7 at attractive centres.", "barriers": "Missed. The cross-sections' own had a value for only 11, which missed by 0.02 eV on average, or as much as their size. Of the 16 classical barriers on the curves, 8 were under 0.1 eV, and the rest were 0.12 to 2.3 eV. So a high barrier or a small cross-section here doesn't show that the real capture is slow."}, "known_error": "A random sample, of 69 levels of 25 defects, was repeated in HSE06 in a cell about twice as large, at one k-point. In gaps over 2 eV the levels moved by 0.3% of the gap on average, the relaxation energies by 1.5% of their mean and the barriers by 5% of theirs. In narrower gaps those were 1.3%, 7% and 27%, the last mostly in a few cases. Cross-sections typically moved under twofold, but at worst by over 10⁵ (in Ge). By the later, fuller set of those repeats, about one in nine distances between the minima, and one in seven Huang–Rhys factors, moved by 10% or more. Searching 26 crossings in all coordinates changed their barriers by about 20% of their mean, and lowered 5 by over 0.1 eV. In a small cell, VASP's HSE06 repeated 172 sums of the two relaxation energies to 0.3% of their mean in the wider gaps, and to 0.5% in the narrower. In one more it ended in another electronic state, and was 55% higher. A barrier that rests on an extended curve is rough. Searching 47 defects again, with three times the random moves, found a state that was over 0.1 eV lower at 5 of their 154 stable charges (3%), all in oxides.", "definitions": "Q is the mass-weighted distance along the straight line from the higher charge's minimum (x = 0) to the lower's (x = 1). A charge's relaxation energy is its energy at the other's structure above its own minimum. Its phonon energy is from the cell's curvature along Q about that minimum, and its Huang–Rhys factor counts the phonons in its relaxation. A barrier on the curves is the least classical energy at which the two states meet, with the carrier at its band's edge. Tunnelling or a crossing off the line can make a real activation energy far lower, and a repulsive centre's field adds to it. Marcus's is (released − λ)²/4λ, for the mean relaxation energy λ, where the two are within twofold. A capture is inverted if it releases more than the final charge's relaxation energy. Light's energies are vertical ones, between the level and that band's edge. They're given where they lie in the gap and both charges keep the carrier on the defect, and don't show that it glows. A width is at half height, for a Gaussian. It takes one vibration along the line for all those in the cell, and so is narrower than they would give wherever soft and stiff ones both take part. A cross-section is for direct capture by many phonons alone, into one final structure, and is the coefficient over √(3kT/m), with the density-of-states mass. It leaves out capture through excited or hydrogen-like states, other vibrations, Auger capture and light, so a real one can be far larger. The carrier is taken to be in its band, though many oxides trap holes by themselves. A host's atom between the sites, with an empty site beside it, has sometimes just swung aside by about 1 Å, with its bonds whole. A small v is a vacancy.", "notes_with_values_in_HSE06_unless_they_name_another_method": ["Some of these results are doubtful; see the notes after them."], "band_gap_eV": {"HSE06": 5.59, "DD-r²SCAN": 6.65, "HISS": 6.62, "r²SCAN": 4.91}, "level_above_valence_band_eV": {"HSE06": 2.17, "DD-r²SCAN": 2.75, "HISS": 2.67, "r²SCAN": 1.7}, "distance_between_the_minima_u½Å": {"HSE06": 1.87, "DD-r²SCAN": 1.85, "HISS": 1.83, "r²SCAN": 1.82}, "longest_move_of_an_atom_Å": {"HSE06": 0.2, "DD-r²SCAN": 0.2, "HISS": 0.19, "r²SCAN": 0.2}, "part_of_each_relaxation_energy_from_ions_beyond_the_cell_eV": 0.2, "states": [{"charge": -1, "net_spin_μB": 1, "structure_in_HSE06": "One K lies on a 4-fold site of Al, with 5 N at 2.28 to 3.10 Å.", "relaxation_energy_eV": {"HSE06": 0.75, "DD-r²SCAN": 0.9, "HISS": 0.96, "r²SCAN": 0.5}, "phonon_energy_meV": {"HSE06": 39, "DD-r²SCAN": 41, "HISS": 43, "r²SCAN": 34}, "Huang_Rhys_factor": {"HSE06": 16.0, "DD-r²SCAN": 19.0, "HISS": 20.0, "r²SCAN": 11.0}}, {"charge": -2, "net_spin_μB": 0, "structure_in_HSE06": "One K lies on a 4-fold site of Al, with 4 N at 2.36 to 2.42 Å. Of the host's other atoms, these have drawn together: N–Al from 3.08 to 2.19 Å.", "relaxation_energy_eV": {"HSE06": 0.9, "DD-r²SCAN": 0.96, "HISS": 1.0, "r²SCAN": 0.8}, "phonon_energy_meV": {"HSE06": 42, "DD-r²SCAN": 44, "HISS": 46, "r²SCAN": 40}, "Huang_Rhys_factor": {"HSE06": 18.0, "DD-r²SCAN": 19.0, "HISS": 19.0, "r²SCAN": 17.0}}], "electron_capture": {"reaction": "K_Al(-1) + e⁻ → K_Al(-2)", "centre": "repulsive", "energy_released_eV": {"HSE06": 3.42, "DD-r²SCAN": 3.9, "HISS": 3.95, "r²SCAN": 3.21}, "Marcus's_barrier_eV": {"HSE06": 2.05, "DD-r²SCAN": 2.36, "HISS": 2.26, "r²SCAN": "over 2.5"}, "emitted_light_eV": {"HSE06": 2.52, "DD-r²SCAN": 2.94, "HISS": 2.95, "r²SCAN": 2.41}, "its_width_at_0_K_eV": {"HSE06": 0.53, "DD-r²SCAN": 0.55, "HISS": 0.56, "r²SCAN": 0.52}, "absorbed_light_that_frees_the_carrier_eV": {"HSE06": 4.17, "DD-r²SCAN": 4.8, "HISS": 4.9, "r²SCAN": 3.71}, "doubts_on_the_cross_section": "In HSE06 the capture releases over three times its relaxation energy, where one vibration gives far too little, and other routes usually take over.", "direct_multiphonon_cross_section_at_300_K_cm²": {"HSE06": "under 1e-24", "DD-r²SCAN": "under 1e-24", "HISS": "under 1e-24", "r²SCAN": "under 1e-24"}, "in_HSE06": {"coupling_eV_per_u½Å": 0.008, "coupling_taken_at": "K_Al(-1)", "Sommerfeld_factor_at_300_K": 0.0077}}, "hole_capture": {"reaction": "K_Al(-2) + h⁺ → K_Al(-1)", "centre": "attractive", "energy_released_eV": {"HSE06": 2.17, "DD-r²SCAN": 2.75, "HISS": 2.67, "r²SCAN": 1.7}, "barrier_rests_on_an_extended_curve_in": "HSE06, DD-r²SCAN and HISS", "barrier_on_the_curves_eV": {"r²SCAN": "not found, as the level stops moving"}, "Marcus's_barrier_eV": {"HSE06": 0.55, "DD-r²SCAN": 0.88, "HISS": 0.74, "r²SCAN": 0.42}, "emitted_light_eV": {"HSE06": 1.42, "DD-r²SCAN": 1.85, "HISS": 1.72, "r²SCAN": 1.2}, "its_width_at_0_K_eV": {"DD-r²SCAN": 0.51, "HISS": 0.55, "r²SCAN": 0.38}, "absorbed_light_that_frees_the_carrier_eV": {"HSE06": 3.07, "DD-r²SCAN": 3.71, "HISS": 3.67, "r²SCAN": 2.5}, "doubts_on_the_cross_section": "An attractive centre often captures much faster through its hydrogen-like states.", "direct_multiphonon_cross_section_at_300_K_cm²": {"HSE06": 1.9e-18, "DD-r²SCAN": 2.6e-21, "HISS": 6.8e-20}, "its_range_among_the_hybrids_in_decades": 2.9, "in_HSE06": {"coupling_eV_per_u½Å": 0.021, "coupling_taken_at": "K_Al(-1)", "Sommerfeld_factor_at_300_K": 32.0, "coefficient_at_300_K_cm³_per_s": 1.8e-11, "cross_section_cm²": {"150 K": 1.3e-18, "450 K": 4.8e-18}, "its_activation_energy_near_300_K_eV": 0.04}}, "agreement_between_methods": {"the_level_lies": {"in the gap's lower half": "HSE06, DD-r²SCAN, HISS and r²SCAN"}, "the_lower_barrier_on_the_curves_is": {"the hole's": "HSE06, DD-r²SCAN and HISS"}, "the_electron's_capture_is": {"inverted": "HSE06, DD-r²SCAN, HISS and r²SCAN"}, "the_hole's_capture_is": {"inverted": "HSE06, DD-r²SCAN, HISS and r²SCAN"}, "range_of_λ_among_the_hybrids_as_percent_of_its_mean": 17}, "atoms_in_HSE06": {"orbital_that_takes_the_carrier": "By Löwdin's projections at x = 0.5 and one k-point, which can make like atoms differ, it has 70% on N1 (mostly p), and 3% on the half of the atoms that is furthest from the defect.", "bonds_and_near_distances_that_change_most_Å_from_-1_to_-2": ["N4–Al4 2.329 → 2.188", "Al3–N1 1.906 → 1.800", "N5–K1 3.096 → 3.201", "N1–Al2 1.882 → 1.795", "Al1–N1 1.879 → 1.795", "N1–K1 2.285 → 2.363"], "columns": "atom | place at x = 0, in Å from the defect's middle | move to x = 1, in Å | moments at x = 0 and 1, in μB | Bader charges likewise", "nearest_atoms": ["K1 | 0.00 0.00 0.00 | 0.15 -0.09 0.09 | 0.07 0.00 | 0.71 0.69", "N1 | -1.84 1.08 -0.83 | 0.10 -0.05 0.04 | 0.68 0.00 | -1.76 -2.40", "N2 | 2.00 0.99 -0.76 | 0.03 0.03 -0.03 | 0.01 0.00 | -2.39 -2.40", "N3 | 0.16 -2.23 -0.77 | -0.01 -0.05 -0.03 | 0.01 0.00 | -2.40 -2.40", "N4 | 0.15 -0.08 2.42 | 0.00 0.00 0.10 | 0.01 0.00 | -2.42 -2.44", "Al1 | -3.07 -0.10 -0.04 | 0.07 0.06 -0.04 | 0.02 0.00 | 2.48 2.48", "Al2 | -1.44 2.74 -0.04 | -0.01 -0.09 -0.04 | 0.02 0.00 | 2.48 2.48", "N5 | 0.14 -0.07 -3.09 | 0.01 -0.01 -0.02 | 0.01 0.00 | -2.47 -2.48", "Al3 | -1.45 0.85 -2.68 | 0.01 0.00 0.12 | 0.03 0.00 | 2.48 2.48", "N6 | -4.55 0.82 -0.66 | -0.02 -0.01 0.02 | 0.04 0.00 | -2.46 -2.49", "Al4 | 0.16 -0.08 4.75 | -0.01 0.00 -0.04 | 0.00 0.00 | 2.49 2.50"]}, "curves_in_HSE06": {"columns": "x | Q in u½Å | the cell's energy in eV above its own minimum, of K_Al(-1) | of K_Al(-2). Brackets mark a point that the curve leaves out, as one charge's electrons are changing their state there or before it, and a dash one that wasn't obtained.", "points": ["-2.09 | -3.91 | 2.589 | 5.972", "-1.52 | -2.83 | 1.391 | 4.096", "-0.98 | -1.84 | 0.594 | 2.620", "-0.47 | -0.88 | 0.139 | 1.486", "0.00 | 0.00 | 0.000 | 0.705", "0.25 | 0.47 | 0.039 | 0.402", "0.50 | 0.93 | 0.156 | 0.181", "0.75 | 1.40 | 0.343 | 0.046", "1.00 | 1.87 | (0.545) | 0.000", "1.44 | 2.68 | (0.770) | 0.147", "1.88 | 3.51 | – | 0.610", "2.32 | 4.34 | – | 1.410", "2.78 | 5.19 | – | 2.612"]}, "host_crystal": {"primitive_cell_Å": ["3.1071 0.0000 0.0000", "-1.5536 2.6908 0.0000", "0.0000 0.0000 4.9789"], "supercell_matrix": [[-4, 0, 0], [1, -2, 2], [2, 5, 0]], "nearest_image_Å": 12.4, "means_over_directions_in_r²SCAN": {"optical_permittivity": 4.24, "static_permittivity": 8.23, "mean_longitudinal_optical_phonon_meV": 113}, "masses_of_one_band_and_valley_in_HSE06": {"electron": {"density_of_states": 0.3, "harmonic_mean": 0.3}, "hole": {"density_of_states": 1.6, "harmonic_mean": 0.64}}}, "notes_on_the_results": {"notes_with_values_in_HSE06_unless_they_name_another_method": ["In HSE06 the carrier changes its orbital on the defect between the minima. The curves keep to one orbital, so barriers beyond that change are less sure.", "In r²SCAN the level stops moving along the line before it reaches the valence band. An excited state, which an extended curve may follow, or other motions could still take it there, so this doesn't show that holes are captured slowly.", "In r²SCAN the carrier moves to other atoms on the way to the valence band, and the curves follow it. Its first orbital might still reach the band."]}, "run_times": ["HSE06 relaxation and search for lower electronic states in our DFT code, 3 runs (160 atoms): 17 to 28 s each on one H100.", "HSE06 in our DFT code: both charges' relaxations, the points of both curves, and the searches for lower electronic states (160 atoms): 108 s on one H100.", "HSE06 relaxation of the perfect supercell, and band edges in the primitive cell, in our DFT code (160 atoms): 16 s on one H200.", "HSE06 electron–phonon couplings with the band edges in our DFT code (160 atoms): 102 s on one H100.", "DD-r²SCAN in our DFT code: both charges' relaxations, the points of both curves, and the searches for lower electronic states (160 atoms): 130 s on one H100.", "DD-r²SCAN relaxation of the perfect supercell, and band edges in the primitive cell, in our DFT code (160 atoms): 17 s on one H200.", "HISS in our DFT code: both charges' relaxations, the points of both curves, and the searches for lower electronic states (160 atoms): 159 s on one H100.", "HISS relaxation of the perfect supercell, and band edges in the primitive cell, in our DFT code (160 atoms): 34 s on one H200.", "r²SCAN in our DFT code: both charges' relaxations, the points of both curves, and the searches for lower electronic states (160 atoms): 485 s on 32 vCPUs (AMD EPYC 9755).", "r²SCAN relaxation of the perfect supercell, and band edges in the primitive cell, in our DFT code (160 atoms): 12 s on one H200."]}